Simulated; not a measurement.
{"formula": "BaCeAu2Sn2", "space_group": "P-3m1", "property": "relaxed structure and formation energy", "method": {"name": "r²SCAN", "program": "our DFT code", "known_error": "On alloys and other crystals with few anions or none in our tests, it missed measured formation enthalpies by 0.05 eV per atom and volumes by 1.5% on average. Its competing phases and elements may have used any of our builds. Put on one zero, their energies agreed within 0.13 meV per atom in nine of ten, but about one magnetic run in fifty ended in another state."}, "notes": ["A learned potential took the relaxation's first steps, and DFT finished it. No distortion of lower symmetry was looked for, except any that an order of spins or orbitals brings, so the crystal may be unstable against one.", "In our tests the cohesive energies of 22 transition metals missed by 0.4 eV per atom on average, and a compound carries its elements' errors in proportion.", "The states at the Fermi level are averaged over about 0.1 eV.", "The formation energy is relative to bcc Ba, fcc Ce, fcc Au and grey Sn.", "Our list of phases has no other structure of this formula, so none was compared.", "r²SCAN leaves the 4f electron of trivalent Ce at the Fermi level, which can make an insulator a metal. A partly filled 4f shell has several states in r²SCAN, and a calculation can end in one that is up to 0.1 eV per atom above the lowest. r²SCAN puts grey tin, the reference for Sn, about 0.1 eV per atom too far below white tin, the metal (against the real difference in Mehl et al., arXiv:2010.07168). So a metal's formation energy can be about 0.1 eV too high for each Sn atom, as our fit to measured intermetallics also finds, with a wide scatter. That changes its energy above the hull only where elemental Sn is a competing phase.", "r²SCAN can give a metal moments that are too large, or that the real one lacks, and can choose the wrong order.", "The moment on Ce is the spin alone, without the orbital moment, which opposes the spin and is usually larger."], "values": {"formation_energy_eV_per_atom": -0.847, "energy_above_hull_meV_per_atom": 5, "cohesive_energy_eV_per_atom": 4.08, "band_gap_eV": 0.0, "states_at_fermi_level_per_eV_per_atom": 0.47, "unenhanced_sommerfeld_coefficient_mJ_per_K2_per_mol_of_atoms": 1.1, "density_g_per_cm3": 8.9, "volume_Å3_per_atom": 28.27, "magnetic_order": "antiferromagnetic", "kind_of_order_is_decided_in_this_method": true, "net_moment_μB_per_formula_unit": 0.0, "formation_energy_with_spin_orbit_eV_per_atom": -0.858, "band_gap_with_spin_orbit_eV": 0.0, "states_at_fermi_level_with_spin_orbit_per_eV_per_atom": 0.48, "dimensions_of_bonding": 3, "is_polar": false, "nearest_neighbours_Å": {"Au–Sn": 2.79, "Ce–Au": 3.25, "Ba–Sn": 3.7}, "neighbours": {"Ba": "6 Sn at 3.70 Å and 6 Au at 3.76 Å", "Ce": "6 Au at 3.25 Å and 6 Sn at 3.30 Å", "Au": "4 Sn (3 at 2.79 and 1 at 3.44 Å), 3 Ce at 3.25 Å and 3 Ba at 3.76 Å", "Sn": "4 Au (3 at 2.79 and 1 at 3.44 Å), 3 Ce at 3.30 Å and 3 Ba at 3.70 Å"}, "lowest_mixture_of_other_formulas": [{"formula": "BaAuSn", "space_group": "Imm2", "share_of_atoms": 0.5, "formation_energy_eV_per_atom": -0.807, "structure_is_from": "OQMD"}, {"formula": "CeAuSn", "space_group": "P6_3mc", "share_of_atoms": 0.5, "formation_energy_eV_per_atom": -0.898, "structure_is_from": "the Materials Project"}], "energy_above_that_mixture_meV_per_atom": 5}, "structure": {"cell": {"a": 4.832, "c": 8.389}, "sites": [["Ba", "1a", 0, 0, 0], ["Ce", "1b", 0, 0, 0.5], ["Au", "2d", "1/3", "2/3", 0.3002], ["Sn", "2d", "1/3", "2/3", 0.7108]], "relaxed_in": "r²SCAN", "before_relaxation": {"source": "a calculated one from the Alexandria database", "space_group": "P-3m1", "cell": {"a": 4.869, "c": 8.328}, "sites": [["Ba", "1a", 0, 0, 0], ["Ce", "1b", 0, 0, 0.5], ["Au", "2d", "1/3", "2/3", 0.3029], ["Sn", "2d", "1/3", "2/3", 0.7042]]}}, "notes_on_the_results": {"notes": ["The values with spin–orbit coupling rest on a further run, with no atom moved and the spins started along c. All the others leave it out. In our tests on six compounds, our DFT code and VASP differed by 0.01 eV per atom on average in the coupling's effect on the formation energy. The coupling's change in the states at the Fermi level is only rough, above all near a band's edge, since its tetrahedra aren't corrected for the bands' curvature.", "The hull is built from a list of measured and predicted phases of these elements, in the same method. Most of those were relaxed by a learned potential and then loosely by DFT, which in a few left the potential's cell as it was. Where a further search of such a phase's structure and magnetic order ended lower and lowers the hull, that result counts.", "The relaxed crystal is itself among the listed phases, one from Alexandria."]}, "run_times": {"relaxation_and_ground_state": ["The learned potential PET-MAD, first guess at the structure, which DFT may not use (6 atoms): 11 s on 4 vCPUs (AMD EPYC).", "Our DFT code, r²SCAN single point, 6 runs: from 8 s (6 atoms, 243 k-points, light settings) to 35 s (6 atoms, 600 k-points, spin-polarised) on 4 vCPUs (Intel Xeon), summing to 2.0 min.", "Our DFT code, r²SCAN single point, 3 runs (12 atoms, spin-polarised): from 29 s (144 k-points, light settings) to 47 s (300 k-points) on 16 vCPUs (Intel Xeon), summing to 1.8 min.", "Our DFT code, r²SCAN relaxation (6 atoms, 288 k-points, spin-polarised, 6 steps): 24 s on 16 vCPUs (Intel Xeon).", "Our DFT code, r²SCAN single point with band energies (12 atoms, 300 k-points, bands at 194 k-points, spin-polarised): 83 s on 16 vCPUs (Intel Xeon).", "Our DFT code, r²SCAN single point with density of states (12 atoms, 54 k-points, 432-point k-mesh for the density of states, spin-polarised): 36 s on 16 vCPUs (Intel Xeon).", "Our DFT code, r²SCAN+SOC single point with density of states (12 atoms, 54 k-points, 432-point k-mesh for the density of states): 2.9 min on 16 vCPUs (Intel Xeon).", "Together these used 2.0 vCPU-hours."]}}